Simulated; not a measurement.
{"formula": "Er3Al5O12", "space_group": "Ia-3d", "property": "sound speeds, the Debye temperature, and rough estimates of the thermal conductivity", "method": {"name": "Christoffel's equation for sound, starting from the crystal as relaxed in rVV10", "program": "VASP 6.6.1", "run_in": "rVV10", "by_quantity": ["Debye temperature, longitudinal speed of sound, transverse speed of sound: rVV10, from the elastic constants"], "in_general": "The elastic constants, from strained cells in the ground state's own method, give the speeds and the Debye temperature. Cahill's model gives the conductivity of a glass, and Slack's formula a rough one for the crystal, with no scattering calculated and the anharmonicity guessed from Poisson's ratio. In our test on 51 measured crystals, with r²SCAN's elastic constants, Slack's was typically off by a factor of 2.6, either way. The ground state's own program gives the stresses. Our own scripts fit the elastic constants to them, and apply the published formulas.", "caveats": ["Our PAW files hold the 4f electrons of Er in the core, as those of a trivalent ion, so its 4f moments and levels are left out unless a method treats that shell by name."]}, "values": {"longitudinal_sound_speed_of_a_polycrystal_in_km/s": 7.15, "shear_sound_speed_of_a_polycrystal_in_km/s": 4.13, "Debye_mean_of_the_sound_speeds_in_km/s": 4.58, "highest_sound_speed_in_any_direction_in_km/s": 7.18, "lowest_sound_speed_in_any_direction_in_km/s": 4.08, "acoustic_impedance_of_a_polycrystal_in_MRayl": 44.6, "Debye_temperature_from_the_elastic_constants_in_K": 613, "least_lattice_thermal_conductivity_at_300_K_by_Cahill's_model_in_W/(m_K)": 1.36, "lattice_thermal_conductivity_at_300_K_by_Slack's_formula_in_W/(m_K)": 5.4}, "structure": {"cell": {"a": 12.084}, "sites": [["Er", "24c", 0.125, 0, 0.25], ["Al", "16a", 0, 0, 0], ["Al", "24d", 0.375, 0, 0.25], ["O", "96h", 0.0301, 0.0517, 0.6493]], "relaxed_in": "rVV10", "starting_structure": "a measured one from the Crystallography Open Database"}, "notes_on_the_results": {"notes": ["Sound, from the elastic constants by VASP's rVV10: in a polycrystal 7.15 km/s lengthwise and 4.13 in shear, from a bulk modulus of 177 GPa, a shear modulus of 106 GPa and a density of 6.24 g/cm³. Its acoustic impedance is 44.6 MRayl.", "The three waves' speeds in km/s are 7.11, 4.16 and 4.16 along a. Over all directions they range from 4.08 to 7.18.", "Debye temperature: 613 K, from a mean speed of 4.58 km/s, which is over the single crystal's directions and weights the slowest waves most.", "Cahill's model gives 1.36 W/(m K) at 300 K for the conductivity that its lattice would have as a glass, which is roughly the least that it could have.", "Slack's formula gives 5.4 W/(m K) at 300 K, for 80 atoms in the primitive cell and a Grüneisen parameter of 1.50, which is only guessed from Poisson's ratio, 0.25. No scattering of phonons was calculated."]}, "run_times": {"this_calculation": ["The learned potential PET-OMat, finite-difference Hessian to precondition DFT's relaxation, 2 runs (80 atoms): 23 to 24 s each on 4 vCPUs (AMD EPYC).", "VASP, rVV10 relaxation in a fixed cell for the elastic constants, 2 runs (80 atoms, 3×3×3 k-mesh, 3 steps): 27 to 28 min each on 32 vCPUs (AMD EPYC).", "Together these used 29 vCPU-hours."]}}